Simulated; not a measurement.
{"formula": "Bi2CdS4", "space_group": "C2/m", "property": "the gap in a hybrid whose exact exchange follows the crystal's screening at every distance", "method": {"name": "a range-separated dielectric-dependent hybrid, starting from the crystal as relaxed in r²SCAN+rVV10", "program": "dft", "run_in": "DD-RSH-CAM with spin–orbit coupling", "in_general": "DD-RSH-CAM (Chen et al., 2018, Phys. Rev. Materials 2, 073803) has full exact exchange at short range, and at long range a share 1/ε∞, by r²SCAN. Elements beyond Ni bring spin–orbit coupling, except beside some lanthanides. Zero-point motion is omitted. On 37 semiconductors without O or Cu, at measured cells, its mean error was 0.16 eV, and plain HSE06's 0.22. Many oxides' gaps are 0.5 to 1 eV too wide. The DFT code gives the permittivity, the screening and the levels. Our own scripts fit the range, and find the band edges, taking levels between the k-mesh's points from a like hybrid of shorter range."}, "values": {"band_gap_by_DD-RSH-CAM_in_eV": 1.59, "excess_of_the_least_direct_gap_over_the_band_gap_by_DD-RSH-CAM_in_eV": 0.17, "electronic_permittivity_by_r²SCAN": 10.23, "inverse_range_of_the_screening_in_Å⁻¹": 1.24}, "structure": {"cell": {"a": 13.032, "b": 3.976, "c": 14.695, "beta": 116.31}, "sites": [["Bi", "4i", 0.2157, 0, 0.3683], ["Bi", "4i", 0.3485, 0, 0.1414], ["Cd", "2a", 0, 0, 0], ["Cd", "2c", 0, 0, 0.5], ["S", "4i", 0.0054, 0, 0.1762], ["S", "4i", 0.1761, 0, 0.6828], ["S", "4i", 0.3348, 0, 0.9573], ["S", "4i", 0.3933, 0, 0.5565]], "relaxed_in": "r²SCAN+rVV10", "starting_structure": "a calculated one from the Open Quantum Materials Database"}, "notes_on_the_results": {"notes": ["The DFT code calculated the crystal as relaxed in r²SCAN+rVV10, with no atom moved, and made its orbitals self-consistent in the dielectric-dependent hybrid DD-RSH-CAM. Here its share of exact exchange falls from 100% at short range to 9.8% at long range, and the rest is PBE's. The share is half way down when two electrons are 0.38 Å apart.", "The share at long range is the inverse of the electronic permittivity, which by perturbation theory in r²SCAN is 10.2, the mean of the principal values 9.4, 9.7 and 11.6.", "The inverse range, μ = 1.24 Å⁻¹, is fitted to the screening, as calculated at 1408 wavevectors in the random-phase approximation on r²SCAN's bands.", "Band gap in DD-RSH-CAM, with spin–orbit coupling: 1.59 eV, indirect, from a point near k = (0.01, 0.19, 0.01) to a point near k = (0.71, 0, 0.02). The least direct gap is 1.76 eV, at a point near k = (0.67, 0, 0). Without the coupling the band gap is 1.99 eV. The change that the coupling makes was found on a coarser k-mesh. Here k is in the reciprocal axes of the conventional cell."]}, "run_times": {"this_calculation": ["r²SCAN DFPT permittivity and Born charges with their ground state (14 atoms, 54 k-points, 225-point k-mesh for the density and further k-points of its own for the field's response): 62 s on 16 vCPUs (AMD EPYC).", "RPA@r²SCAN dielectric matrix at one q-point with its ground state (14 atoms, 3 k-points, 1,424 empty bands, 150 eV screening cutoff): 62 s on 16 vCPUs (Intel Xeon).", "DD-RSH-CAM single point, 2 runs (14 atoms): 29 s (15 k-points) and 95 s (36 k-points) on 16 vCPUs (AMD EPYC).", "DD-RSH-CAM's screened stand-in single point with band energies, 2 runs (14 atoms): 2.7 min (36 k-points, bands at 12 k-points) and 3.1 min (15 k-points, bands at 14 k-points) on 16 vCPUs.", "r²SCAN+SOC single point with band energies (14 atoms, 25 k-points, with a search for the band edges over many further k-points): 19 s on 16 vCPUs (AMD EPYC).", "DD-RSH-CAM+SOC single point (14 atoms, 15 k-points): 5.7 min on 16 vCPUs (Intel Xeon).", "DD-RSH-CAM's screened stand-in+SOC single point with band energies (14 atoms, 15 k-points, bands at 4 k-points): 3.2 min on 32 vCPUs (AMD EPYC).", "Together these used 6.0 vCPU-hours."]}}